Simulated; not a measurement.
{"material": "Pm-3m ScPt₃(110) on Pm-3m FeCo(110)", "family": "joints between two conductors", "design": {"substrate": "FeCo", "film": "ScPt3", "fit": 1}, "method": "One abrupt interface between two stoichiometric slabs in vacuum, at 0 K, with the film strained to the substrate. Indices are on the axes of each space group's standard setting. Each crystal was relaxed beforehand in r²SCAN+rVV10 in VASP. The learned potential PET-MAD ranked its faces and endings, and with D3 chose the arrangement, and but for magnetic metals and some other magnets set the film's thinning and inner displacements and each slab's far face, which DFT holds as they are. r²SCAN+rVV10 in our DFT code (PAW, 480 eV, dipole correction) relaxed up to 6 Å on each side of the interface, and the same atoms of each slab alone, for up to three pairs of endings. The values are those of the pair with the highest work of separation less the cost of its two cuts, which is the potential's less what the bare slabs gain in DFT.", "check_against_measurements": {"summary": "The works were compared with published values for 30 pairs. The 6 pairs of solid elements, whose values rest on estimated surface energies, were 0.27 J/m² off (root mean square), but the 24 of a metal on a carbide, nitride or boride, mostly measured as liquid drops and then raised by 28% (the median by which the solid metals' calculated surface energies exceed their liquids' measured surface tensions), were 1.3 J/m² too high on average, and their differences hardly beat predicting none (1.15 against 1.26 J/m²). The work functions of 41 faces, nearly all of elements, were 0.31 eV off, and 0.11 eV too low on average. Works between other compounds, and the distance, are unchecked. About a fifth of the library was added after this comparison: most of its magnets, ordered alloys and semimetals, every crystal of over 24 atoms, and those with Pr, Nd or a noble gas.", "properties": {"work of separation": {"bar": "missed, with an error in a change of 1.18 J/m², against a bar of 0.45 and 1.44 for predicting no change", "least_change_taken_as_resolved": "1.45 J/m²"}, "contact potential": {"bar": "missed, with an error in a change of 0.41 eV, against a bar of 0.30 and 0.82 for predicting no change", "least_change_taken_as_resolved": "0.45 eV"}}}, "warnings": ["Nothing tests how far the two crystals would react in time, or whether this interface could be grown. Other faces, endings or oxygen contents can give very different values."], "substrate": {"formula": "FeCo", "space_group": "Pm-3m", "lattice_lengths_A": [2.828, 2.828, 2.828], "face": "(110)", "cells_in_the_ending": 1, "outer_planes_before_relaxing": "FeCo, FeCo at 2.0 Å", "on_the_relaxed_bare_face": "each element's outermost atom lies at a depth of 0.0 Å for Fe and 0.1 Å for Co", "bare_work_function_eV": 5.02}, "film": {"formula": "ScPt3", "space_group": "Pm-3m", "lattice_lengths_A": [3.973, 3.973, 3.973], "face": "(110)", "cells_in_the_ending": 1, "outer_planes_before_relaxing": "Pt₂, ScPt at 1.4 Å, Pt₂ at 2.8 Å", "on_the_relaxed_bare_face": "each element's outermost atom lies at a depth of 0.0 Å for Pt and 1.2 Å for Sc", "note": "The lattice lengths are the unstrained crystal's, and the bare levels the strained film's.", "bare_work_function_eV": 4.82}, "fit": "1 cell of ScPt₃(110) on 2 of FeCo(110), with [001] along [1-10], in 22.6 Å² and 44 atoms; the film is strained by +0.7% and +0.7% in the plane and −0.2% along its normal", "values": {"work_of_separation_J_per_m2": 4.76, "shortest_distance_across_A": 2.49, "contact_potential_eV": -0.2}, "standard_errors": {}, "definitions": {"work_of_separation_J_per_m2": "The energy to part the interface into two relaxed slabs, with the film still strained.", "shortest_distance_across_A": "The shortest distance between an atom of the substrate and one of the film.", "contact_potential_eV": "The film's work function less the substrate's, on the bare faces that join."}, "search": ["the learned potential PET-MAD, with D3's dispersion, relaxed 32 placings of 2 pairs of endings, and has a work of separation of 5.08 J/m² for this one", "FeCo ends, before relaxing and in one cell of its face, in FeCo, FeCo at 2.0 Å", "ScPt₃ ends, before relaxing and in one cell of its face, in Pt₂, ScPt at 1.4 Å, Pt₂ at 2.8 Å", "the potential has no spin, and was given Cr in place of Fe and Ni in place of Co", "in the search, ferromagnetic FeCo kept its bulk's structure throughout"], "other_endings": [], "bonding": "shortest distance across 2.49 Å (Pt–Fe, the film's atom first); contacts within 1.17 times their covalent radii and 0.7 Å of both atoms' shortest: Pt–Fe 17.7 per nm² at 2.49 Å, Pt–Co 17.7 per nm² at 2.80–2.81 Å", "structure": {"cell_A": [[0.0, 3.999, 0.0], [-5.656, 0.0, 0.0], [0.0, 0.0, 38.4]], "symbols": "Fe Co Fe Co Fe Co Fe Co Fe Co Fe Co Fe Co Fe Co Fe Co Fe Co Fe Co Fe Co Sc Pt Pt Pt Sc Pt Pt Pt Sc Pt Pt Pt Sc Pt Pt Pt Sc Pt Pt Pt", "substrate_atoms": 24, "positions_from_the_learned_potential_A": [[-2.83, 2.0, 7.01], [-1.41, 0.0, 7.01], [-2.83, 0.0, 9.01], [-1.41, 2.0, 9.01], [-2.83, 2.0, 11.01], [-1.41, 0.0, 11.01], [-2.83, 0.0, 13.01], [-1.41, 2.0, 13.01], [-2.83, 2.0, 15.01], [-1.41, 0.0, 15.01], [-2.83, 0.0, 17.01], [-1.41, 2.0, 17.01], [0.0, 2.0, 7.01], [-4.24, 0.0, 7.01], [0.0, 0.0, 9.01], [-4.24, 2.0, 9.01], [0.0, 2.0, 11.01], [-4.24, 0.0, 11.01], [0.0, 0.0, 13.01], [-4.24, 2.0, 13.01], [0.0, 2.0, 15.01], [-4.24, 0.0, 15.01], [0.0, 0.0, 17.01], [-4.24, 2.0, 17.01], [-2.83, 2.02, 31.39], [-0.0, 2.02, 31.29], [-1.44, 0.02, 30.19], [-4.22, 0.02, 30.19], [-0.01, 2.01, 28.67], [-2.83, 2.02, 28.73], [-4.24, 0.01, 27.3], [-1.42, 0.01, 27.3], [-2.83, 2.01, 25.92], [-0.01, 2.01, 25.92], [-1.42, 0.01, 24.52], [-4.25, 0.01, 24.52], [-0.0, 2.01, 23.12], [-2.83, 2.01, 23.12], [-4.23, 0.02, 21.75], [-1.43, 0.01, 21.75], [-2.83, 2.02, 20.27], [-0.0, 2.01, 20.38], [-1.37, 0.01, 19.01], [-4.28, 0.01, 19.01]], "relaxed_positions_A": [[-2.83, 2.0, 7.01], [-1.41, 0.0, 7.01], [-2.83, 0.0, 9.01], [-1.41, 2.0, 9.01], [-2.83, 2.0, 11.01], [-1.41, 0.0, 11.01], [-2.83, 0.0, 12.99], [-1.41, 2.0, 13.01], [-2.83, 2.0, 15.04], [-1.42, 0.0, 14.97], [-2.83, 0.0, 16.97], [-1.42, 2.0, 17.01], [0.0, 2.0, 7.01], [-4.24, 0.0, 7.01], [0.0, 0.0, 9.01], [-4.24, 2.0, 9.01], [0.0, 2.0, 11.01], [-4.24, 0.0, 11.01], [-0.0, 0.0, 13.0], [-4.24, 2.0, 13.01], [-0.0, 2.0, 15.04], [-4.24, 0.0, 14.97], [-0.0, 0.0, 16.9], [-4.24, 2.0, 17.01], [-2.83, 2.01, 31.36], [0.0, 2.01, 31.25], [-1.43, 0.01, 30.16], [-4.22, 0.01, 30.16], [-0.0, 2.01, 28.64], [-2.83, 2.01, 28.69], [-4.24, 0.01, 27.26], [-1.42, 0.01, 27.26], [-2.83, 2.01, 25.88], [-0.0, 2.01, 25.88], [-1.42, 0.01, 24.48], [-4.24, 0.01, 24.48], [-0.0, 2.01, 23.09], [-2.83, 2.01, 23.09], [-4.23, 0.01, 21.7], [-1.43, 0.01, 21.7], [-2.83, 2.01, 20.22], [-0.0, 2.01, 20.36], [-1.36, 0.01, 18.98], [-4.29, 0.01, 18.98]], "largest_force_eV_per_A": 0.04}, "run_times": ["structure search with the learned potential PET-MAD and D3 (44 atoms): 87 s on 16 vCPUs (Intel Xeon).", "r²SCAN+rVV10 relaxation of a slab in our DFT code, 3 runs (20 to 44 atoms): 61 to 461 s each on 16 vCPUs (AMD EPYC, Intel Xeon).", "r²SCAN+rVV10 single point of a slab in our DFT code, 3 runs (20 to 44 atoms): 19 to 244 s each on 16 vCPUs (AMD EPYC, Intel Xeon)."]}